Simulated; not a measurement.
{"formula": "Pb3GeO5", "space_group": "P2_1", "property": "point defect", "of": {"defect": "interstitial H"}, "method": {"name": "DD-RSH-CAM supercell at one k-point, with the atoms held where r²SCAN left them after a search in PBEsol, and corrected for its size", "program": "VASP 6.6.1, with our DFT code for the band gap and the permittivities, and pydefect 0.10.1 for the correction", "known_error": "Hydrogen's levels were 0.13 eV from measured ones on average in eight semiconductors, though in wide gaps it came out deep where a shallow state is also seen."}, "notes": ["Charges from +1 to −1 were calculated, in a supercell of 72 atoms whose images lie 11.1 Å apart. There, at one mean-value k-point, away from Γ, VASP relaxed twelve defect structures with PBEsol, and then, with r²SCAN, the best at each charge that the defect held. A relaxation stops, often at its first step in the second functional, once it is predicted to gain under 4 meV more in the first or 8 meV in the second, and that gain is counted. One that runs out of steps may have up to 50 meV left. The size correction (after Kumagai and Oba) uses a static permittivity of 12 to 28 by axis.", "Only its likeliest places were calculated, so a lower one may have been missed. Only the nearest neighbours are listed, so longer bonds may be left out.", "In our tests on nine oxides of Zn, Cd or main-group metals, DD-RSH-CAM's gap was always wider than the measured one, by 0.7 eV on average. So this gap may be too wide, and levels may lie nearer one edge or both than is given.", "The remaining notes are on the crystal's structure and ground state.", "The gap in r²SCAN is typically 20 to 30% too narrow, by our tests.", "With spin–orbit coupling a gap in r²SCAN is usually too narrow, so it needn't be nearer the real one than the gap without."], "caution": "The crystal's structure or ground state is in some doubt; see the notes after the results.", "structure": {"cell": {"a": 5.314, "b": 10.552, "c": 5.543, "beta": 93.17}, "sites": [["Pb", "2a", 0.0058, 0, 0.019], ["Pb", "2a", 0.0146, 0.7332, 0.4953], ["Pb", "2a", 0.476, 0.2487, 0.0526], ["Ge", "2a", 0.4758, 0.0082, 0.5536], ["O", "2a", 0.1248, 0.6936, 0.8933], ["O", "2a", 0.2, 0.5434, 0.4029], ["O", "2a", 0.3332, 0.0691, 0.8109], ["O", "2a", 0.3296, 0.0904, 0.3058], ["O", "2a", 0.4265, 0.8446, 0.5323]], "relaxed_in": "r²SCAN", "starting_structure": "a measured one from the Crystallography Open Database"}, "values": {"host_band_gap_eV": 3.96, "stable_charges": [1, -1], "transition_levels": [{"charges": "+1/-1", "above_valence_band_eV": 3.34, "below_conduction_band_eV": 0.62}]}, "ground_state": {"method": "r²SCAN", "program": "our DFT code", "energy_above_hull_meV_per_atom": 0, "magnetic_order": "none"}, "notes_on_the_results": {"notes": ["VASP then ran DD-RSH-CAM on three of the defect's structures and on the perfect cell, with the atoms held. Those are the states that were stable in r²SCAN or might become so, and the hybrid hasn't tested any other charge. The valence-band top is the perfect cell's highest level, moved by r²SCAN's step from its k-point to the true top, and the gap of 4.0 eV is DD-RSH-CAM's by our DFT code. These values leave out spin–orbit coupling, which narrows the ground state's gap by 0.17 eV. DD-RSH-CAM's share of exact exchange falls from 100% at short range to 20% at long range, which is the inverse of the crystal's electronic permittivity, and is half way between at 0.4 Å.", "As the Fermi level rises through the gap, the defect's charge goes from +1 to −1. (+1/−1) lies 3.34 eV above the valence-band top and 0.62 eV below the conduction-band bottom. It takes more than one electron at once (negative U), and there the charge 0 lies 0.33 eV higher.", "Counting from the valence-band top, the study from r²SCAN's energies, in HSE06's gap of 3.3 eV, has (+1/−1) at 2.63 eV. That puts (+1/−1) 0.68 eV below HSE06's conduction-band bottom.", "At a charge of +1, it has 1 O at 0.97 Å. At a charge of −1, it has 1 Ge at 1.63 Å.", "The remaining notes are on the crystal's structure and ground state.", "Learned potentials relaxed some other structures of this formula and put them higher, and DFT didn't calculate them, so one may still be lower."]}, "run_times": {"this_property": ["Our DFT code, r²SCAN DFPT permittivity and Born charges with their ground state (18 atoms, 48 k-points, further k-points of its own for the field's response): 50 s on 4 vCPUs (AMD EPYC 9R45).", "Our DFT code, RPA@r²SCAN dielectric matrix at one q-point with its ground state (18 atoms, 3 k-points, 1,295 empty bands, 150 eV screening cutoff): 83 s on 16 vCPUs (Intel Xeon).", "Our DFT code, DD-RSH-CAM single point (18 atoms, 45 k-points): 2.9 min on 16 vCPUs (AMD EPYC).", "Our DFT code, DD-RSH-CAM's screened stand-in single point with band energies (18 atoms, 45 k-points, bands at 2 k-points): 7.0 min on 16 vCPUs (Intel Xeon).", "Our DFT code, r²SCAN single point (18 atoms, 36 k-points): 20 s on 4 vCPUs (Intel Xeon 6975P-C).", "Our DFT code, HSE06 single point with band energies (18 atoms, 45 k-points, bands at 2 k-points): 2.7 min on 16 vCPUs (AMD EPYC).", "Our DFT code, r²SCAN single point with band energies (18 atoms, 64 k-points, bands at 4 k-points): 16 s on 4 vCPUs (AMD EPYC).", "Our DFT code, r²SCAN DFPT Γ-point phonons, permittivity and Born charges with their ground state (18 atoms, 48 k-points, further k-points of its own for the field's response): 83 s on 16 vCPUs (AMD EPYC).", "pydefect, finite-size charge corrections, 14 runs: 2 to 3 s each on 4 vCPUs (AMD EPYC), summing to 38 s.", "Its runs, timed or not, include those on the perfect crystal, and the semilocal search for the defect's structures."]}}